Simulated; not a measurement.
{"formula": "CsSmCdSe3", "space_group": "Cmcm", "property": "relaxed structure and ground state", "method": {"name": "RPBE", "program": "our DFT code", "in_general": "The crystal is relaxed with density functional theory in our DFT code, a plane-wave PAW code, using RPBE, a GGA functional, with spin. DFT starts from a learned potential's guess (PET-MAD or PET-OMat) where that lies near the starting structure, and from the starting structure too where the guess goes far. A few collinear magnetic orders are tried wherever a moment survives, and the relaxation keeps the starting symmetry unless such an order lowers it. All this is at 0 K, for perfectly ordered crystals, without zero-point energy, spin–orbit coupling, a Hubbard U or long-range dispersion forces.", "caveats": ["Holding 4f in the core can leave false steps in formation energy against La and Lu, which keep it in the valence. We haven't measured them in RPBE. A frozen 4f shell overstates the lanthanides' contraction. In our r²SCAN tests against measured cells, insulators' volumes were typically 2% too large with Pr or Nd and 1 to 2% too small with Dy to Tm, against 0.5% too large with Y, La or Lu.", "Our PAW files hold the 4f electrons of Sm in the core, as those of a trivalent ion, so its 4f moments and levels are left out unless a method treats that shell by name."]}, "notes": ["Sm is calculated as trivalent, with its 4f electrons held in the core, so their moment and levels are left out. Its PAW file is pslibrary's, regenerated by Quantum ESPRESSO 7.5's atomic code with an added f projector that was set by agreement with VASP.", "Holding 4f in the core can leave false steps in formation energy against La and Lu, which keep it in the valence. We haven't measured them in RPBE. A frozen 4f shell overstates the lanthanides' contraction. In our r²SCAN tests against measured cells, insulators' volumes were typically 2% too large with Pr or Nd and 1 to 2% too small with Dy to Tm, against 0.5% too large with Y, La or Lu."], "values": {"volume_Å3_per_atom": 36.14, "density_g_per_cm3": 4.84, "formation_energy_eV_per_atom": -1.343, "band_gap_eV": 2.11, "least_direct_gap_eV": 2.11, "magnetic_order_without_4f_moments": "none"}, "structure": {"cell": {"a": 4.434, "b": 16.93, "c": 11.553}, "sites": [["Cs", "4c", 0, 0.2551, 0.25], ["Sm", "4a", 0, 0, 0], ["Cd", "4c", 0, 0.5365, 0.25], ["Se", "4c", 0, 0.9407, 0.25], ["Se", "8f", 0, 0.3859, 0.551]], "relaxed_in": "RPBE", "starting_structure": "a measured one from the Crystallography Open Database", "before_relaxation": {"space_group": "Cmcm", "cell": {"a": 4.3, "b": 15.779, "c": 11.201}, "sites": [["Cs", "4c", 0, 0.2575, 0.25], ["Sm", "4a", 0, 0, 0], ["Cd", "4c", 0, 0.5407, 0.25], ["Se", "4c", 0, 0.9397, 0.25], ["Se", "8f", 0, 0.3783, 0.5488]]}}, "measured": ["Measured at 153 K: a = 4.300 Å, b = 15.779 Å and c = 11.201 Å (Mitchell et al., Inorganic Chemistry, 2003; COD 4313791). The relaxed volume is 14.1% larger. In the measured cell, the relaxed fractional coordinates put every atom within 0.13 Å of its measured place."], "notes_on_the_results": {"notes": ["Relaxed CsSmCdSe₃: space group Cmcm, 12 atoms in the primitive cell, 36.14 Å³ per atom, 4.84 g/cm³", "Neighbours: Cs has 8 Se (2 at 3.85, 4 at 3.99 and 2 at 4.12 Å). Sm has 6 Se (4 at 3.00 and 2 at 3.06 Å) [SmSe₆ octahedron, angles 85 to 95°]. Cd has 4 Se (2 at 2.65 and 2 at 2.75 Å) [CdSe₄ tetrahedron, angles 107 to 121°]. Se1 has 2 Cd at 2.75 Å (108° apart), 2 Sm at 3.06 Å and 2 Cs at 3.85 Å. Se2 has 1 Cd at 2.65 Å, 2 Sm at 3.00 Å and 3 Cs (2 at 3.99 and 1 at 4.12 Å). The shortest Sm–Cd distance is 3.69 Å.", "Formation energy: −1.343 eV per atom, from bcc Cs (space group Im-3m), rhombohedral Sm (space group R-3m), hcp Cd (space group P6_3/mmc) and trigonal Se (space group P3_121).", "Magnetism: no moments survive from a start with parallel spins. Sm's 4f moment is left out, since its 4f electrons are held in the core.", "Band gap (RPBE): 2.11 eV, direct, at Γ."]}, "run_times": {"this_calculation": ["Our DFT code, RPBE single point (12 atoms, 24 k-points, spin-polarised): 40 s on 4 vCPUs (Intel Xeon).", "Our DFT code, RPBE relaxation, 2 runs (12 atoms, 24 k-points): 43 s (7 steps) and 60 s (5 steps) on 4 vCPUs.", "Our DFT code, RPBE relaxation (12 atoms, 120 k-points, 2 steps): 17 s on 16 vCPUs (Intel Xeon).", "Our DFT code, RPBE single point with band energies, 2 runs (12 atoms, 24 k-points): 14 s (bands at 48 k-points) and 18 s (bands at 4 k-points) on 4 vCPUs.", "Together these used 16 vCPU-minutes."]}}